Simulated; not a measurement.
{"formula": "Ba2CrSe4", "space_group": "Pnma", "property": "band gap", "method": {"name": "HSE06, without phonons or spin–orbit coupling", "program": "dft", "known_error": "In our tests on 44 magnetic insulators of 3d metals, HSE06 missed the measured gap, mostly an edge of absorption, by 0.7 eV on average, and was usually too wide."}, "notes": ["HSE06 can open a false gap in a magnetic chalcogenide, pnictide or intermetallic compound of V, Cr, Fe, Co or Ni that is really a metal, or make a real gap far too wide: in one of our tests three times the measured one.", "Coordinates of k are in the reciprocal axes of the conventional cell.", "The remaining notes are on the crystal's structure and ground state.", "r²SCAN+rVV10 can choose the wrong magnetic order, or give one to a crystal that really has none."], "structure": {"cell": {"a": 9.486, "b": 6.935, "c": 12.463}, "sites": [["Ba", "4c", 0.0327, 0.25, 0.1637], ["Ba", "4c", 0.3613, 0.25, 0.8985], ["Cr", "4c", 0.2657, 0.25, 0.5696], ["Se", "4c", 0.0051, 0.25, 0.8932], ["Se", "4c", 0.2017, 0.25, 0.3921], ["Se", "8d", 0.1582, 0.512, 0.6417]], "relaxed_in": "r²SCAN+rVV10", "starting_structure": "a calculated one from the Alexandria database"}, "values": {"band_gap_eV": 1.07, "gap_type": "direct", "valence_top_at": "zone-boundary point k = (0, 0.5, 0)", "conduction_bottom_at": "zone-boundary point k = (0, 0.5, 0)", "least_direct_gap_eV": 1.07}, "ground_state": {"method": "r²SCAN+rVV10", "program": "dft", "energy_above_hull_meV_per_atom": 69, "band_gap_eV": 0.37, "magnetic_order": "ferromagnetic"}, "notes_on_the_results": {"notes": ["Both edges belong to the majority spin.", "The conduction bands are as low at the zone-boundary point k = (0, 0.5, 0.5), to within 0.01 eV."]}, "run_times": {"this_property": ["HSE06 single point with band energies (28 atoms, 12 k-points, bands at 9 k-points, spin-polarised): 2.6 min on 32 vCPUs (Intel Xeon)."]}}